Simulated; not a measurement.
{"formula": "Pt2TiSi", "space_group": "Cmcm", "property": "orbital make-up of the electronic states", "method": {"name": "r²SCAN, with Löwdin's projections of the states", "program": "our DFT code", "known_error": "In our tests on 61 crystals, our DFT code and VASP agreed within 0.05 eV on a centre and 1 point on a share nine times in ten, but another choice of orbitals often changes a share by 10 to 60% of itself, and typically moves a centre by 0.1 eV, or by 0.3 for an early metal's d and 0.7 for a metal's p."}, "notes": ["Our DFT code projects the states on free atoms' orbitals, made orthogonal by Löwdin's method, and our own script averages over energy, so counts and shares are approximate.", "A shell's centre is the mean energy of the middle 80% of its filled states, over all its element's atoms, and its marks are the means around their 10% and 90% points. Its count includes its share of the bonds, so a formally empty shell has one too.", "Energies are from the Fermi level, and states are counted down to −12 eV, or −17 for Ti 3d and Si 3p. A shell may have gaps between its marks, so its centre is a mean and needn't be a level. Weight in a distant band can pull a mark far out, and the centre too.", "Densities of states are of both spins, and are converged to about 5%, except beside narrow peaks and in dips. Those at the Fermi level are averaged over about 0.1 eV, so beside a steep edge they take in its tail.", "The rest of the states lies in shells that aren't named, such as most elements' outer s, or in no orbital, as between the atoms. Most metals' empty p shells aren't projected on, so their neighbours' counts and shares take in part of that weight.", "These states are calculated without spin–orbit coupling, which would split Pt 5d."], "values": {"filled_shells": {"Pt 5d": {"electrons_per_atom": 8.9, "centre_eV": -4.56, "lower_mark_eV": -6.8, "upper_mark_eV": -2.1}, "Ti 3d": {"electrons_per_atom": 2.8, "centre_eV": -2.42, "lower_mark_eV": -6.1, "upper_mark_eV": -0.4}, "Si 3p": {"electrons_per_atom": 3.0, "centre_eV": -5.21, "lower_mark_eV": -7.9, "upper_mark_eV": -1.2}}, "states_at_the_fermi_level_per_eV_per_atom": 0.51, "mean_states_per_eV_per_atom_in_ranges_from_the_fermi_level": {"−1.5 to 0 eV": 0.41, "−0.3 to 0 eV": 0.43, "0 to 0.3 eV": 0.75, "0 to 1.5 eV": 1.05}, "shares_at_the_fermi_level_percent": {"Ti 3d": 55, "Pt 5d": 27, "Si 3p": 11, "the rest": 7}, "states_at_the_fermi_level_per_eV_per_atom_of_its_element": {"Pt 5d": 0.27, "Ti 3d": 1.12, "Si 3p": 0.23}}, "structure": {"cell": {"a": 3.732, "b": 9.418, "c": 6.834}, "sites": [["Pt", "8f", 0, 0.1373, 0.0473], ["Ti", "4c", 0, 0.4455, 0.25], ["Si", "4c", 0, 0.7273, 0.25]], "relaxed_in": "r²SCAN", "starting_structure": "a calculated one from the Alexandria database"}, "ground_state": {"method": "r²SCAN", "program": "our DFT code", "energy_above_hull_meV_per_atom": 52, "magnetic_order": "none"}, "notes_on_the_results": {"notes": ["Within 1.5 eV of the Fermi level the density of states, per eV and atom and averaged over about 0.1 eV, is highest (1.45) at +1.00 eV. Within 1.5 eV of the Fermi level it is lowest (0.29) at −0.70 eV."]}, "run_times": {"this_property": ["Our DFT code, r²SCAN single point with density of states (8 atoms, 500 k-points, 3,610-point k-mesh for the density of states): 27 s on 16 vCPUs (AMD EPYC)."]}}